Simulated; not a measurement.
{"step": "H2O* + O* → 2 OH*", "face": "Mo(110)", "about": "Part of a network of reactions for the thermal atomic layer deposition of Mo on itself. The slab was cut from the crystal at rev-vdW-DF2's lattice (a = 3.149 Å), and is 6.7 Å thick, with its lowest 50% of atoms held. In rev-vdW-DF2's tests of this slab with Cl, CO and an adatom, a finer k-mesh than the energies' moved an energy of adsorption by up to 0.03 eV (1.5%), a wider cell (where the site was the same) by 0.02 eV (0.8%), and more held layers by 0.02 eV (0.9%), where the percentages are of those energies' mean size. ", "method": "Plane-wave PAW DFT in our DFT code. rev-vdW-DF2 made the structures and vibrations, from starts that learned potentials proposed, and r²SCAN+rVV10, optB88-vdW and RPBE are single points on those structures. optB88-vdW is close kin to rev-vdW-DF2, so their agreement shows little, and RPBE has no dispersion, so it binds large fragments too weakly. A star marks what is adsorbed. Each fragment is alone in its cell on a clean face, where a film that grows is crowded and rough. Energies are electronic, with no zero-point energy unless they say so. The slab is Mo64, with its lowest 32 atoms held, in a cell of 1.12 nm² by 22.5 Å, with a dipole correction. Its k-mesh is 2×2 shifted for structures and 3×3 for energies, which are extrapolated from a Gaussian smearing of 0.2 eV. Each energy had a search for lower electronic states. rev-vdW-DF2's also tested for a magnet, and the other methods have spin only where it found one. Wavenumbers are with the slab held still, so by the reduced mass the stretch of a bond to one of its atoms is too low, by up to about half where that atom is much the lighter. Reactants and products are each at their lowest found, and apart, from runs that aren't among those timed here. Atoms count as bonded within 1.22 times the sum of their covalent radii plus 0.1 Å, and hollows of different stacking aren't told apart.", "search": "The learned potential PET-MAD began 18 scans and 40 guesses with the bonds half made, and refined the lowest, which it also tried at 24 other places. Another learned potential climbed from 32 copies of the lowest tops. DFT tried 2 of the lowest paths, and a lower one may exist. Moves between sites and conformers are taken to be faster than the step. One calculator jumped between all these structures, which is the likely cause of any warning on its trajectory's energy.", "known_errors": ["Against 15 barriers of small molecules on Ru, Rh, Ir and NiAl, derived from measurements (three are those of functionals that match molecular beams, one of them RPBE), the mean absolute error was 0.41 eV (46% of the mean size) in rev-vdW-DF2, 0.50 (55%) in r²SCAN+rVV10, 0.35 (39%) in optB88-vdW and 0.16 (18%) in RPBE. On average rev-vdW-DF2 put the 7 from the gas 0.56 eV (77%) too low, the 5 splittings on the surface 0.29 eV (31%) too low and the 3 recombinations 0.28 eV (22%) too high. In rev-vdW-DF2, 29 differences between them of over 0.2 eV (0.87 on average) were 58% off, and 86% had the right sign. So rev-vdW-DF2 missed our pass mark (0.2 eV and 25%, with differences under 50% off and 85% right in sign). RPBE met it. Trends between faces are barely tested. No measured case had a halogen, a precursor or a large ligand, or was on Mo or a silicide.", "A random 162 steps were searched again on PET-MAD alone, about three times as hard and from another seed. In rev-vdW-DF2 its top was over 0.1 eV lower (about 14% of a typical barrier) in 24, and that much higher in 11. Only 10 of the lower ones were converged saddles that lead to the products, and those were at most 0.5 eV lower.", "As a test of the program alone, VASP made r²SCAN+rVV10 single points on the same structures for 1099 steps of smaller fragments without spin. Its barriers differed from our DFT code's by a mean 0.004 eV (0.6% of their mean size), and by at most 0.03."], "outcome": "The top is a saddle that was converged on DFT's forces, with a negative curvature along its mode. DFT relaxations from its two sides gave the structures before and after it. Those could stop at 0.05 eV/Å, so either may be a shelf and no true minimum.", "top_above_the_reactants_eV": {"rev-vdW-DF2": 0.23, "r²SCAN+rVV10": 0.2, "optB88-vdW": 0.25, "RPBE": 0.45, "range": "0.25 eV, 88% of their mean size (0.05 eV without RPBE)"}, "reaction_energy_eV": {"rev-vdW-DF2": -0.32, "r²SCAN+rVV10": -0.41, "optB88-vdW": -0.34, "RPBE": -0.06, "range": "0.35 eV, 124% of their mean size (0.09 eV without RPBE)", "signs": "agree"}, "rates": {"about": "By transition-state theory, at kT/h over the highest in free energy of the top and the two sides, with no tunnelling, diffusion or count of equivalent paths. Where two fragments meet, a constant is per site, and is to be multiplied by both coverages. The adsorbate's atoms vibrate harmonically on a rigid slab, with imaginary modes and those under 50 cm⁻¹ raised to that, which understates the entropy of what is loosely bound.", "°C": [200, 300, 400], "forward": {"rev-vdW-DF2_zero_point_change_to_the_top_eV": -0.09, "rev-vdW-DF2_prefactor_over_the_top_at_300_°C_per_s": "4.7e+11", "log10_rate_constant_per_s": {"rev-vdW-DF2": [10.2, 10.5, 10.6], "r²SCAN+rVV10": [10.6, 10.8, 10.9], "optB88-vdW": [10.1, 10.3, 10.5], "RPBE": [7.9, 8.5, 9.0], "range": [2.7, 2.3, 1.9], "range_without_RPBE": [0.5, 0.5, 0.4]}}, "backward": {"rev-vdW-DF2_zero_point_change_to_the_top_eV": -0.1, "rev-vdW-DF2_prefactor_over_the_top_at_300_°C_per_s": "6.6e+12", "log10_rate_constant_per_s": {"rev-vdW-DF2": [8.1, 8.9, 9.5], "r²SCAN+rVV10": [7.4, 8.4, 9.1], "optB88-vdW": [7.7, 8.6, 9.2], "RPBE": [8.4, 9.2, 9.7], "range": [1.0, 0.8, 0.6], "range_without_RPBE": [0.7, 0.5, 0.4]}}}, "in_rev-vdW-DF2": {"apart": {"H2O*": "O to 1 Mo", "O*": "O to 3 Mo", "OH*": "O to 3 Mo"}, "along_the_path": {"before": {"eV_against_the_top_on_the_structures_mesh": -0.36, "parting_O1–H2_Å": 0.99, "forming_H2–O4_Å": 1.89, "bonded": "O to 1 Mo; O to 3 Mo"}, "top": {"eV_against_the_top_on_the_structures_mesh": 0.0, "parting_O1–H2_Å": 1.19, "forming_H2–O4_Å": 1.23, "bonded": "O to 2 Mo; O to 3 Mo"}, "after": {"eV_against_the_top_on_the_structures_mesh": -0.53, "parting_O1–H2_Å": 3.18, "forming_H2–O4_Å": 0.97, "bonded": "O to 3 Mo (×2)"}}, "at_the_top": {"bonds_to_the_slab_Å": {"O1–Mo(s)": [2.23, 2.35], "O4–Mo(s)": [2.08, 2.1, 2.24]}, "own_bonds_Å": {"O1–H2": 1.19, "O1–H3": 0.97, "H2–O4": 1.23}, "bader_charge_e": -1.17, "bader_charges_e": {"O1": -1.21, "H2": 0.62, "H3": 0.58, "O4": -1.17}, "work_function_eV": {"clean": 4.84, "with_it": 4.42}, "d_band_centre_of_the_bonded_atoms_when_clean_eV": -0.21, "largest_move_of_a_slab_atom_Å": 0.18, "wavenumbers_cm-1": "926i 165 218 298 362 409 460 673 757 1177 1592 3664", "structure_Å": "O1 0.00 0.00 1.90; H2 -0.55 1.05 2.00; H3 -0.01 -0.68 2.60; O4 -1.10 1.93 1.33; Mo(s) -1.51 0.11 0.10; Mo(s) 1.32 -0.01 0.10; Mo(s) -2.50 2.76 0.04; Mo(s) 0.35 2.70 0.02"}}, "notes_on_the_results": {"doubts": ["The minimum just before the top, with the reactants side by side, lies 0.14 eV below them apart, so the barrier from there is that much higher."]}, "run_times": ["a search for a fragment's poses with the learned potential PET-MAD (67 atoms): 46 s on 16 vCPUs (AMD EPYC).", "a search for a step's saddles with the learned potential PET-MAD (68 atoms): 542 s on 16 vCPUs (AMD EPYC).", "rev-vdW-DF2 search for a saddle and its ends in our DFT code, with the learned potential PET-MAD choosing the steps (68 atoms): 555 s on 16 vCPUs (AMD EPYC).", "rev-vdW-DF2 relaxation of a slab in our DFT code (64 atoms): 29 s on 16 vCPUs (AMD EPYC).", "rev-vdW-DF2 single point on a slab in our DFT code, with a search for lower electronic states, 3 runs (64 to 68 atoms): 19 to 249 s each on 16 vCPUs (AMD EPYC).", "r²SCAN+rVV10 single point on a slab in our DFT code, with a search for lower electronic states, 2 runs (64 to 68 atoms): 111 to 123 s each on 16 vCPUs (AMD EPYC).", "optB88-vdW single point on a slab in our DFT code, with a search for lower electronic states, 2 runs (64 to 68 atoms): 37 to 55 s each on 16 vCPUs (AMD EPYC).", "RPBE single point on a slab in our DFT code, with a search for lower electronic states, 2 runs (64 to 68 atoms): 31 to 32 s each on 16 vCPUs (AMD EPYC).", "searches for saddles and their ends with a learned potential, and not DFT (68 atoms): 16 s on one shared H100.", "rev-vdW-DF2 force constants of an adsorbate by finite differences in our DFT code (68 atoms): 291 s on 16 vCPUs (AMD EPYC)."]}